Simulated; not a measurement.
{"formula": "Ba4Au2N", "space_group": "P2_1/m", "property": "electric field gradients and quadrupole couplings", "method": {"name": "r²SCAN", "program": "dft", "known_error": "These runs use's own PAW data, which differ from the ground state's."}, "notes": ["The gradients are for atoms at rest. Vzz is the tensor's principal value of largest size. A coupling is the size of eQVzz/h, for the isotope's tabulated quadrupole moment Q (Stone, IAEA, INDC(NDS)-0833, 2021). A site's number counts its element's sites in the structure's order.", "Spin–orbit coupling is left out, which can move the gradients at and beside Au. In our tests it moved some heavy elements' by next to nothing, and Bi's in Bi₂Se₃ by over half."], "caution": "Some of these results are doubtful; see the notes after them.", "structure": {"cell": {"a": 7.798, "b": 7.746, "c": 9.127, "beta": 107.22}, "sites": [["Ba", "2e", 0.0643, 0.25, 0.3685], ["Ba", "2e", 0.0722, 0.25, 0.9176], ["Ba", "4f", 0.4718, 0.0114, 0.2479], ["Au", "2e", 0.7192, 0.25, 0.0566], ["Au", "2e", 0.7404, 0.25, 0.558], ["N", "2e", 0.2524, 0.25, 0.1906]], "relaxed_in": "r²SCAN", "starting_structure": "a calculated one from the Alexandria database"}, "values": {"sites": {"Ba1": {"Vzz_1e21_V_per_m2": -21.0, "asymmetry": 0.01, "isotope": "137Ba", "quadrupole_coupling_size_MHz": 120, "highest_NQR_line_MHz": 59.8}, "Ba2": {"Vzz_1e21_V_per_m2": -20.7, "asymmetry": 0.22, "isotope": "137Ba", "quadrupole_coupling_size_MHz": 118, "highest_NQR_line_MHz": 59.6}, "Ba3": {"Vzz_1e21_V_per_m2": -9.58, "asymmetry": 0.29, "isotope": "137Ba", "quadrupole_coupling_size_MHz": 54.7, "highest_NQR_line_MHz": 27.7}, "Au1": {"Vzz_1e21_V_per_m2": -15.7, "asymmetry": 0.47, "Vzz_axis": "along b", "isotope": "197Au", "quadrupole_coupling_size_MHz": 208, "highest_NQR_line_MHz": 108}, "Au2": {"Vzz_1e21_V_per_m2": -11.1, "asymmetry": 0.13, "Vzz_axis": "along b", "isotope": "197Au", "quadrupole_coupling_size_MHz": 147, "highest_NQR_line_MHz": 73.5}, "N": {"Vzz_1e21_V_per_m2": 0.48, "asymmetry": 0.57, "isotope": "14N", "quadrupole_coupling_size_MHz": 0.236, "highest_NQR_line_MHz": 0.21}}}, "ground_state": {"method": "r²SCAN", "program": "dft", "energy_above_hull_meV_per_atom": 63, "magnetic_order": "none"}, "notes_on_the_results": {"notes": ["By Löwdin's projections in the DFT code, Au1's d orbitals hold 9.75 electrons, and dxy + dx²−y² − (dxz + dyz)/2 − dz² is −0.01, with z along the axis of Vzz; Au2's d orbitals hold 9.77 electrons, and dxy + dx²−y² − (dxz + dyz)/2 − dz² is −0.01, with z along the axis of Vzz. These counts move charge from anions to cations, so they compare only between sites with like neighbours, and to about 0.03 electron. A positive imbalance makes Vzz more positive, but uneven p orbitals, which aren't counted, often outweigh it.", "The gradient at Au1 and Au2 is less sure than the known error says. Those of linear gold(I) were 11 to 38% too small, and those of square-planar gold(III) up to 1.9 mm/s off, most of all where the measured one is near zero.", "At Ba1, Ba2, Ba3 and N, a coarser mesh of k-points may change the gradient by up to a quarter, or by 0.04 × 10²¹ V/m² where it is small."]}, "run_times": {"this_property": ["r²SCAN single point with electric field gradients (14 atoms, 392 k-points): 22 s on 16 vCPUs (Intel Xeon).", "r²SCAN single point with electric field gradients on a coarser k-mesh as a check (14 atoms, 200 k-points): 62 s on 4 vCPUs (Intel Xeon).", "r²SCAN single point (14 atoms, 200 k-points): 35 s on 16 vCPUs (AMD EPYC).", "Together these used 19 vCPU-minutes."]}}